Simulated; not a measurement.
{"formula": "NaCeCl4", "space_group": "P-1", "property": "electric field gradients and quadrupole couplings", "method": {"name": "r²SCAN+U (U = 1 eV on Ce)", "program": "dft", "known_error": "In our tests on 74 crystals, none a known magnet or with a U, 83 quadrupole couplings lay typically 10% from the measured ones, but small ones can be far off, and in four salts with nearly degenerate d orbitals Fe's Mössbauer splittings were mostly 1.6 to 3 times too large."}, "notes": ["The gradients are for atoms at rest. Vzz is the tensor's principal value of largest size. A coupling is the size of eQVzz/h, for the isotope's tabulated quadrupole moment Q (Stone, IAEA, INDC(NDS)-0833, 2021). A site's number counts its element's sites in the structure's order.", "Spin–orbit coupling is left out, which can move the gradients at and beside Ce. In our tests it moved some heavy elements' by next to nothing, and Bi's in Bi₂Se₃ by over half.", "The gradients are those of the magnetic state, whose order, uneven filling of the orbitals or slight distortion can give a site a gradient or an asymmetry that the structure's symmetry forbids. Where it makes a site's atoms differ, the largest is given. An NQR line leaves out the hyperfine field of that order, which would split it.", "The remaining notes are on the crystal's structure and ground state.", "In our tests on UO₂, CeO₂ and CeF₃, the gap in r²SCAN+U was about 1 to 3 eV too narrow (against the measured gaps in Chen and Kaltsoyannis, J. Phys. Chem. C 126, 11426, 2022; Lukens et al., Chemical Science, 2023; and Itoh et al., Journal of Luminescence, 2009).", "r²SCAN+U can choose the wrong magnetic order, or give one to a crystal that really has none."], "caution": "Some of these results are doubtful; see the notes after them.", "structure": {"cell": {"a": 6.797, "b": 6.918, "c": 7.056, "alpha": 89.84, "beta": 88.45, "gamma": 80.22}, "sites": [["Na", "2i", 0.2248, 0.1867, 0.04], ["Ce", "2i", 0.2146, 0.702, 0.4446], ["Cl", "2i", 0.056, 0.4937, 0.7519], ["Cl", "2i", 0.0755, 0.9928, 0.7259], ["Cl", "2i", 0.4084, 0.7976, 0.1297], ["Cl", "2i", 0.4213, 0.3087, 0.375]], "relaxed_in": "r²SCAN+U (U = 1 eV on Ce)", "starting_structure": "a guess, made by putting other elements into another crystal's structure, and relaxing or resizing it with learned potentials"}, "values": {"sites": {"Na": {"Vzz_1e21_V_per_m2": -0.192, "asymmetry": 0.8, "isotope": "23Na", "quadrupole_coupling_size_MHz": 0.482, "highest_NQR_line_MHz": 0.266}, "Ce": {"Vzz_1e21_V_per_m2": null}, "Cl1": {"Vzz_1e21_V_per_m2": -3.99, "asymmetry": 0.24, "Vzz_axis": "at 87° to its shortest bond (to Ce)", "isotope": "35Cl", "quadrupole_coupling_size_MHz": 7.88, "highest_NQR_line_MHz": 3.98}, "Cl2": {"Vzz_1e21_V_per_m2": -2.74, "asymmetry": 0.89, "Vzz_axis": "at 90° to its shortest bond (to Ce)", "isotope": "35Cl", "quadrupole_coupling_size_MHz": 5.4, "highest_NQR_line_MHz": 3.03}, "Cl3": {"Vzz_1e21_V_per_m2": 3.52, "asymmetry": 0.36, "Vzz_axis": "towards a neighbouring Ce", "isotope": "35Cl", "quadrupole_coupling_size_MHz": 6.96, "highest_NQR_line_MHz": 3.55}, "Cl4": {"Vzz_1e21_V_per_m2": -4.52, "asymmetry": 0.35, "Vzz_axis": "at 89° to its shortest bond (to Ce)", "isotope": "35Cl", "quadrupole_coupling_size_MHz": 8.93, "highest_NQR_line_MHz": 4.55}}}, "ground_state": {"method": "r²SCAN+U", "program": "dft", "energy_above_hull_meV_per_atom": 26, "magnetic_order": "ferromagnetic", "kind_of_order_is_decided_in_this_method": false}, "notes_on_the_results": {"notes": ["In 10²¹ V/m², Vzz comes out as −4.76 (asymmetry 0.56) at Ce. That isn't given as a value, since the f shell may be partly filled, and this calculation can't be relied on for which of its orbitals are filled.", "By Löwdin's projections, Cl1's p orbital along the axis of Vzz holds 1.90 electrons, and the two across it 1.81 each on average; Cl3's p orbital along the axis of Vzz holds 1.79 electrons, and the two across it 1.89 each on average; Cl4's p orbital along the axis of Vzz holds 1.89 electrons, and the two across it 1.80 each on average. These counts move charge from anions to cations, so they compare only between sites with like neighbours, and to about 0.03 electron. In our tests an imbalance of under 0.2 electron followed the gradient poorly.", "Where the asymmetry is near 1, Vzz's sign and axis say little.", "The remaining notes are on the crystal's structure and ground state.", "Learned potentials relaxed some other structures of this formula and put them higher, and DFT didn't calculate them, so one may still be lower.", "The magnetic order is undecided, since the lowest states are too close to rank with confidence.", "The gap depends on the order: in r²SCAN+U and on the same k-points, another state, with opposed spins and no net moment, has a gap that is 0.11 eV wider.", "The electrons with a U may settle in several states, and this is the lowest that a search found in this cell."]}, "run_times": {"this_property": ["r²SCAN+U single point with electric field gradients (12 atoms, 144 k-points, spin-polarised): 3.0 min on 16 vCPUs (Intel Xeon).", "r²SCAN+U single point (12 atoms, 144 k-points, spin-polarised): 2.8 min on 16 vCPUs (Intel Xeon).", "Together these used 94 vCPU-minutes."]}}